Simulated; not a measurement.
{"formula": "MgPtZn", "space_group": "Cmcm", "property": "electric field gradients and quadrupole couplings", "method": {"name": "r²SCAN", "program": "dft", "known_error": "These runs use's own PAW data, which differ from the ground state's."}, "notes": ["The gradients are for atoms at rest. Vzz is the tensor's principal value of largest size. A coupling is the size of eQVzz/h, for the isotope's tabulated quadrupole moment Q (Stone, IAEA, INDC(NDS)-0833, 2021).", "Spin–orbit coupling is left out, which can move the gradients at and beside Pt. In our tests it moved some heavy elements' by next to nothing, and Bi's in Bi₂Se₃ by over half.", "We haven't compared a gradient at Pt with measurement, so the known error doesn't cover it."], "caution": "Some of these results are doubtful; see the notes after them.", "structure": {"cell": {"a": 4.158, "b": 9.255, "c": 5.167}, "sites": [["Mg", "4c", 0, 0.2862, 0.25], ["Pt", "4c", 0, 0.5835, 0.25], ["Zn", "4a", 0, 0, 0]], "relaxed_in": "r²SCAN", "starting_structure": "a calculated one, made by putting other elements into a structure from the Materials Project or the Crystallography Open Database and relaxing it with the learned potential PET-OMat"}, "values": {"sites": {"Mg": {"Vzz_1e21_V_per_m2": 1.13, "asymmetry": 0.64, "isotope": "25Mg", "quadrupole_coupling_size_MHz": 5.44, "highest_NQR_line_MHz": 1.53}, "Pt": {"Vzz_1e21_V_per_m2": 11.5, "asymmetry": 0.74, "Vzz_axis": "along b (towards a neighbouring Mg)"}, "Zn": {"Vzz_1e21_V_per_m2": 10.9, "asymmetry": 0.26, "isotope": "67Zn", "quadrupole_coupling_size_MHz": 32.1, "highest_NQR_line_MHz": 9.5}}}, "ground_state": {"method": "r²SCAN", "program": "dft", "energy_above_hull_meV_per_atom": 35, "magnetic_order": "none"}, "notes_on_the_results": {"notes": ["By Löwdin's projections in the DFT code, Pt's d orbitals hold 9.46 electrons, and dxy + dx²−y² − (dxz + dyz)/2 − dz² is −0.07, with z along the axis of Vzz. These counts move charge from anions to cations, so they compare only between sites with like neighbours, and to about 0.03 electron. A positive imbalance makes Vzz more positive, but uneven p orbitals, which aren't counted, often outweigh it.", "The gradient at Pt is what is left of large parts that cancel.", "At Mg and Zn, a coarser mesh of k-points may change the gradient by up to a quarter, or by 0.04 × 10²¹ V/m² where it is small.", "The remaining notes are on the crystal's structure and ground state.", "The crystal lies 35 meV per atom above another structure of this formula, one built by analogy with a form of MgCoZn, in space group Imma."]}, "run_times": {"this_property": ["r²SCAN single point with electric field gradients (6 atoms, 3,840 k-points): 70 s on 4 vCPUs (Intel Xeon).", "r²SCAN single point with electric field gradients on a coarser k-mesh as a check (6 atoms, 1,764 k-points): 36 s on 4 vCPUs (Intel Xeon).", "r²SCAN single point (6 atoms, 960 k-points): 24 s on 4 vCPUs (AMD EPYC).", "Together these used 8.7 vCPU-minutes."]}}